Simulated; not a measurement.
{"formula": "Rh2GaAl8", "space_group": "C2/m", "property": "optical response and colour of a metal", "method": {"name": "r²SCAN", "program": "dft", "known_error": "In our tests on 21 metals, its reflectance near 633 nm missed the measured one by 4 percentage points in the median, but by 19 to 28 in copper, TiN and AuAl₂, and in an earlier test by 38 in VN."}, "notes": ["The spectrum is that of independent particles, without local fields or spin–orbit coupling. The free electrons' damping isn't calculated, but taken as 0.1 eV. The transitions between bands are smeared by 0.1 eV, and their lifetimes, which would smooth peaks and dips, are left out.", "A reflectance is a flat surface's at normal incidence, and the colour is that of its mirror reflection in daylight. They and ε are means over polarisations. The film is free-standing and has that mean ε, and the sunlight is AM1.5G. The sphere is far smaller than the wavelength, and a value for a range is a mean over photon energy.", "The lowest plasmon is taken as the first energy at which ε₁ rises through zero with an ε₂ under 2, or under 5 if that zero is sharp. The strongest peak of energy loss can lie far higher. Over 8 eV ε₁ often grazes zero, so the plasmon can be many eV wide, and another zero could have counted. Its energy hasn't been tested against measurement."], "values": {"unscreened_plasma_energy_of_free_electrons_eV": 4.53, "least_unscreened_plasma_energy_over_polarisations_eV": 3.96, "polarisation_of_plasmon_and_onset": "in the direction in which the crystal conducts best", "lowest_plasmon_eV": 17.66, "interband_onset_eV": null, "reflectance_percent": {"450 nm": 62, "550 nm": 59, "633 nm": 60, "650 nm": 60}, "permittivity_at_633_nm": {"ε1": 4.0, "ε2": 35}, "interband_ε2": {"0.5 eV": 48, "0.75 eV": 41, "1 eV": 37, "1.25 eV": 32, "1.5 eV": 30, "2 eV": 34, "3 eV": 24, "5 eV": 8.6}, "colour_CIELAB": {"L*": 82, "a*": 1, "b*": -2, "C*": 3}, "sunlight_absorbed_by_an_opaque_piece_percent": 39, "daylight_through_a_10_nm_film_percent": 13, "width_of_hyperbolic_range_eV": 0.0, "absorption_of_a_small_sphere_in_water_um2_per_um3": {"400 to 700 nm": 8.7, "700 to 1350 nm": 4.0}, "mean_interband_ε2_from_800_to_2500_nm": 36}, "structure": {"cell": {"a": 6.962, "b": 13.875, "c": 4.752, "beta": 132.38}, "sites": [["Rh", "4g", 0, 0.341, 0], ["Ga", "2a", 0, 0, 0], ["Al", "4h", 0, 0.1033, 0.5], ["Al", "4i", 0.4477, 0, 0.6988], ["Al", "8j", 0.2461, 0.3168, 0.7505]], "relaxed_in": "r²SCAN", "starting_structure": "a calculated one from the Alexandria database"}, "ground_state": {"method": "r²SCAN", "program": "dft", "energy_above_hull_meV_per_atom": 50, "magnetic_order": "none"}, "notes_on_the_results": {"notes": ["The free electrons' plasma energy is 4.53 eV (5.0 along b, 4.6 at 24° from a and 4.0 at 18° from c). The plasmon is given for light polarised in the direction in which the crystal conducts best. That polarisation's ε₁ first rises through zero at 1.28 eV, but with an ε₂ of 33 that is too damped to count as a plasmon. The lowest zero that is sharp, or has little loss, is the plasmon at 17.66 eV.", "For light polarised in the direction in which the crystal conducts best, the ε₂ of the transitions between bands is already over 1 at 0.3 eV, the lowest energy that is looked at, so no onset is given. A clear window, in which it stays under 1 just above the plasmon, is looked for only where the plasmon lies under 5 eV.", "At 633 nm, by axis, ε is 0.62 + 41i at 18° from c, 1.1 + 37i along b and 10 + 27i at 61° from a. Depending on the polarisation, the reflectance runs from 54 to 64%, a contrast of 10 points.", "The absorption of a small sphere of it in water has no strong, clear peak between 0.5 and 5 eV, but rises to 55 μm² per μm³ by 5 eV. The sphere's plasmon needs ε₁ near −3.5 and a small ε₂.", "From 1.98 eV to 2.69 eV, ε₁ is negative for one polarisation and positive for another, and that is the widest of several such stretches. But to count as hyperbolic it has to be larger in size than ε₂ in both, and no such range is 0.05 eV wide. Within that stretch it comes nearest at 2.53 eV, where ε is −3.8 + 30i along b and 4.3 + 32i at 62° from c."]}, "run_times": {"this_property": ["r²SCAN single point with independent-particle optics (11 atoms, 360 k-points, 180-point k-mesh for the optics, 99 bands, k·p interpolation between the k-points): 37 s on 16 vCPUs (AMD EPYC)."]}}